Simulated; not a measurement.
{"subject": "Segregation of B as an interstitial to the coincidence interface of Si-terminated CoSi2(111) with N-terminated WC-type TaN(0001)", "series": ["Guests as interstitials at the coincidence interface of Si-terminated CoSi2(111) with N-terminated WC-type TaN(0001), in which the guest changes", "B as an interstitial at the interfaces of CoSi2 (fluorite), in which the other material or the faces that meet changes"], "method": "Plane-wave PAW r²SCAN, at a cutoff of 510 eV, with no spin–orbit coupling, zero-point energy or entropy. The periodic cell has 189 sites and one guest for every 0.86 nm² of the interface, 9.9 Å from its images. Its size is fixed, and its second interface, whose atoms are held, is 15.2 Å away across the CoSi2. The learned potential PET-MAD proposed forms at the interface from 66 starts. r²SCAN relaxed 6 of those forms, mostly the likeliest to be lowest. The perfect crystal, in a cell of 96 sites, was searched likewise. The potential also started the guest on the host's sites, with that atom pushed into a hole or onto the face, and in further holes. Forms that DFT found lower from those are included. Throughout, the perfect crystal included, the guest is an added atom. It may prefer another sort of site, which isn't compared here. A guest beside a vacancy wasn't tried, and a large one may lie lower there. Nor was it tried on the sites of the TaN or inside that, where it may lie lower. Relaxations ran to 0.015 eV/Å, looser than the program's default, on 4 k-points with a Gaussian smearing of 0.25 eV. Each energy is a single point on 28 k-points, at a smearing of 0.15 eV, with a search for lower electronic states, extrapolated to no smearing. In those the program solves a few k-points and interpolates to the rest, which isn't its default, and the search's trials take a coarser mesh. The other cells' meshes are about as dense. The other methods are such single points on r²SCAN's lowest structures, scaled to their own volume of CoSi2: PBEsol (480 eV, lengths × 0.9993) and RPBE (480 eV, lengths × 1.0144). Neighbours are an element's atoms up to 1.25 times as far as its nearest. A segregation energy is a form's energy less that of the guest's lowest form in the perfect crystal, so a negative one means that the interface binds it. Whether the guest would dissolve or precipitate isn't tested.", "known_errors": "In our tests on 6 cases at interfaces, twice the area moved the lowest segregation energy by 0.04 eV on average (8% of the mean size, and at most 0.11 eV), and the change in the work of separation by 0.07 eV on average (8% of the mean size, and at most 0.18 eV). Harder searches on other potentials found a form over 0.05 eV lower, in the bulk or at the interface, in none of 20 random cases, and on the faces in 4 of 20. None of those tests had a compound wire or SiO2. An added guest in a conducting compound has many forms. ", "lab_check": "Too few measurements could be compared to pass or fail our segregation energies at interfaces. Against the only one, a loosely measured enthalpy at Al's interface with Al₂O₃, r²SCAN bound the guest too weakly, by 57% of the measured size.", "clean_interface": {"method": "r²SCAN", "surface_cells_of_wire_and_partner": [7, 12], "angle_between_their_shortest_lattice_vectors_deg": 10.9, "wire_strain_percent": 0, "partner_principal_strains_percent": [-2.2, -2.2], "wire_thickness_A": 15.2, "partner_thickness_A": 9.9, "wire_atoms_in_a_full_layer": 21, "wire_atoms_added_at_the_interface": 0, "wires_outer_layers": [{"atoms": 21, "spacing_from_the_partners_first_layer_A": 2.14}], "pairs_across_the_interface": {"Co-N": {"shortest_A": 2.03, "within_2.36_A": {"pairs_per_nm2": 7.0, "mean_A": 2.12}}, "Co-Ta": {"shortest_A": 3.08, "within_3.55_A": {"pairs_per_nm2": 3.5, "mean_A": 3.29}}, "Si-N": {"shortest_A": 1.7, "within_2.18_A": {"pairs_per_nm2": 14.0, "mean_A": 1.8}}, "Si-Ta": {"shortest_A": 2.53, "within_3.37_A": {"pairs_per_nm2": 12.8, "mean_A": 3.0}}}, "a_layer_of_the_wire": "It has 3 planes, over which its values are means. The outermost plane is 1.38 Å from the partner's first layer.", "work_of_parting_one_layer_within_the_wire_J_m2": 3.07, "found_by": "learned potentials' searches over translations and the number of the wire's formula units, with the lowest forms relaxed in r²SCAN. The orientation and termination were chosen, and the interface was kept sharp."}, "in_the_perfect_crystal": [{"form": "on a site of Co, whose atom it has pushed into a hole", "r²SCAN": {"site_without_the_guest": {"neighbours": "8 Si at a mean 2.30 Å", "Voronoi_volume_A3": 10.6}, "guest_to_the_pushed_atom_A": 4.66, "guest_to_neighbours_A": {"Si": [2.19, 2.24, 2.27, 2.28, 2.28, 2.32, 2.32, 2.32]}, "guest_Voronoi_volume_A3": 10.2, "largest_move_of_the_host_but_for_the_pushed_atom_A": 0.17, "guest_Bader_charge_e": -1.62}}, {"form": "interstitial", "r²SCAN": {"nearest_site_of_the_clean_cell_A": 1.35, "guest_to_neighbours_A": {"Si": [1.87, 2.27, 2.27, 2.27], "Co": [2.05, 2.05, 2.05]}, "guest_Voronoi_volume_A3": 9.2, "largest_move_of_the_host_A": 0.52, "guest_Bader_charge_e": -0.97, "above_the_lowest_eV": 1.61}}], "at_the_interface": [{"form": "interstitial, 0.5 Å from the plane", "such_places_per_nm2": 1.17, "r²SCAN": {"nearest_site_of_the_clean_cell_A": 1.18, "guest_to_neighbours_A": {"N": [1.4]}, "guest_Voronoi_volume_A3": 8.4, "largest_move_of_the_host_A": 0.44, "guest_Bader_charge_e": -0.2, "segregation_energy_eV": -1.4}}, {"form": "interstitial, 0.5 Å from the plane", "such_places_per_nm2": 1.17, "r²SCAN": {"nearest_site_of_the_clean_cell_A": 1.21, "guest_to_neighbours_A": {"N": [1.41]}, "guest_Voronoi_volume_A3": 8.2, "largest_move_of_the_host_A": 0.79, "guest_Bader_charge_e": -0.11, "segregation_energy_eV": -1.23}}, {"form": "interstitial, 0.5 Å from the plane", "such_places_per_nm2": 1.17, "r²SCAN": {"nearest_site_of_the_clean_cell_A": 1.39, "guest_to_neighbours_A": {"N": [1.39], "Co": [1.91]}, "guest_Voronoi_volume_A3": 8.5, "largest_move_of_the_host_A": 0.71, "guest_Bader_charge_e": 0.22, "segregation_energy_eV": -1.15}}, {"form": "interstitial, 0.5 Å from the plane", "such_places_per_nm2": 1.17, "r²SCAN": {"nearest_site_of_the_clean_cell_A": 1.32, "guest_to_neighbours_A": {"N": [1.4]}, "guest_Voronoi_volume_A3": 8.7, "largest_move_of_the_host_A": 0.9, "guest_Bader_charge_e": 0.27, "segregation_energy_eV": -1.13}}, {"form": "interstitial, on the plane", "such_places_per_nm2": 1.17, "r²SCAN": {"nearest_site_of_the_clean_cell_A": 1.51, "guest_to_neighbours_A": {"N": [1.45, 1.59], "Co": [1.89]}, "guest_Voronoi_volume_A3": 7.2, "largest_move_of_the_host_A": 0.63, "guest_Bader_charge_e": 1.23, "segregation_energy_eV": -0.87}}, {"form": "near a site of Si, whose atom it has pushed into a hole, 0.6 Å from the plane", "such_places_per_nm2": 1.17, "r²SCAN": {"site_without_the_guest": {"neighbours": "1 N at a mean 1.72 Å and 3 Co at a mean 2.30 Å", "Voronoi_volume_A3": 11.5}, "guest_to_the_pushed_atom_A": 2.03, "guest_off_that_site_A": 0.62, "guest_to_neighbours_A": {"N": [1.4]}, "guest_Voronoi_volume_A3": 8.7, "largest_move_of_the_host_but_for_the_pushed_atom_A": 1.13, "guest_Bader_charge_e": 0.28, "segregation_energy_eV": -0.78}}], "lowest_form": {"segregation_energy_eV": {"r²SCAN": -1.4, "PBEsol": -1.26, "RPBE": -1.57}, "agreement": "The methods agree on the sign. In r²SCAN, PBEsol and RPBE the interface binds the guest. They span 0.31 eV, or 20% of the largest."}, "cohesion": {"method": "The cell is parted between its two materials by 13 Å of vacuum, with a dipole correction, and relaxed. The change in the work of separation is the guest's energy on the faces less that in its lowest form at the interface (Rice and Wang's measure), so a positive one strengthens it and a negative one embrittles it. This is ideal brittle parting, with no plasticity, and it matters only as far as the guest gathers there. r²SCAN relaxed 5 of the potential's forms on the faces. The two materials stay joined at the cell's second interface.", "lab_check": "This sort missed its lab check, of the sign of a guest's effect on adhesion. With the guest in the lowest form that counted on either face, r²SCAN (in some cases r²SCAN+rVV10) had the right sign in 12 of 13 cases where it lowers a measured adhesion, and in 6 of 11 where it raises one (3 of 11 before we found values on oxides' faces unsound, and stopped counting them). With the guest kept on the wire's face those were 9 of 13 and 9 of 11. Most of the measurements are loose, and a bare face can be far more reactive than a real one.", "doubts": ["Some of these results are doubtful; see the notes after them."], "with_the_guest_on_the_face_of_the_wire": {"form": "added, 0.6 Å beneath the outermost plane of the face of CoSi2, though open to the vacuum, on a site of Co, whose atom it has pushed out", "r²SCAN": {"site_without_the_guest": {"neighbours": "7 Si at a mean 2.28 Å"}, "guest_to_the_pushed_atom_A": 4.7, "guest_to_neighbours_A": {"Si": [2.21, 2.21, 2.22, 2.22, 2.31, 2.31, 2.31]}, "largest_move_of_the_host_but_for_the_pushed_atom_A": 0.16, "guest_Bader_charge_e": -1.42, "change_in_work_function_eV": -0.11}}, "with_the_guest_on_the_face_of_the_other_material": {"form": "added, 0.5 Å beyond the outermost plane of the face of TaN", "r²SCAN": {"guest_to_neighbours_A": {"N": [1.48, 1.48, 1.48]}, "largest_move_of_the_host_A": 0.27, "guest_Bader_charge_e": 2.19, "change_in_work_function_eV": -0.22, "segregation_energy_eV": -2.88}, "change_in_work_of_separation_eV_per_guest": {"r²SCAN": -1.47, "PBEsol": -1.48, "RPBE": -0.98}}, "notes_on_the_results": {"doubts": ["In a form that counts on the faces, the pushed Co atom lies 4.7 Å from the guest. So they're nearly two separate defects, which may gain more by parting further than was allowed.", "The clean CoSi2 parts more easily within itself, so this isn't where the joint would break, and its own atoms may also gain by staying on the other face.", "So its faces are metastable, and the value of a guest that disturbs them is unsure by up to about 1.6 eV."]}}, "structure": {"about": "The lowest form at the interface, relaxed in r²SCAN, in Å, from the guest outwards. The interface is normal to z.", "cell": [[9.396, 3.255, 0.0], [-7.517, 6.51, 0.0], [-0.775, 0.227, 25.058]], "atoms": "B 0.00 0.00 0.00; N 0.29 -0.23 1.35; Si -1.63 1.18 0.06; Si 0.95 -0.42 -1.73; Co -1.02 -1.59 -0.77; Co 0.79 1.84 -0.76; N -0.78 2.37 1.21; Si 2.78 0.68 -0.04; N -2.52 0.37 1.33; Ta -0.99 0.85 2.64; Si 0.94 -2.82 -0.48; N 2.11 1.82 1.15; N -1.68 -2.34 1.13; Ta -0.09 -1.88 2.51; Ta 1.82 0.29 2.57; N 3.05 -0.69 1.08; Si -2.88 -0.57 -1.61; Co 2.84 -1.47 -1.01; N 1.17 -2.94 1.21; Si -0.99 -1.34 -3.14; Si -1.06 2.89 -1.84; Co -3.03 1.63 -1.54; Si 0.88 1.90 -3.18; Ta 0.88 2.98 2.47; Ta -2.88 -1.26 2.53; N 0.26 -0.24 4.03; Co 0.88 -0.23 -3.96; Si -3.08 -2.80 0.17; Si -1.23 -3.61 -1.72; Si 2.73 2.73 -1.66; Si 0.88 4.12 -0.42; Ta 2.76 -2.37 2.46; Si 2.81 -1.33 -3.34; N -0.68 2.50 4.00; Ta -1.91 3.61 2.48; Ta -3.81 1.44 2.53; N -2.57 0.33 4.04; N -3.47 3.09 1.23; Co -2.86 -0.17 -3.88; N -4.36 -1.88 1.10; N 1.17 4.60 1.21; Si 2.70 -3.57 -2.02; N 2.14 1.95 3.98; N -1.64 -2.39 3.99; Si 4.60 -0.31 -1.85; Si -0.95 0.84 -4.81; Co 4.62 1.71 -0.84; Si -4.97 0.81 -0.51; Si -2.84 2.07 -3.65; N 1.19 -2.95 3.96; N 3.08 -0.77 3.98; Ta -1.91 -4.03 2.49; Co -0.89 3.05 -4.11; Ta 4.64 -0.22 2.46; Si 4.42 -2.98 -0.39; Co -1.00 -3.49 -3.98; Si 0.86 -2.32 -4.88; N -5.31 0.89 1.18; Si 2.77 0.89 -4.78; Ta -1.00 0.86 5.46; Co 2.78 3.06 -3.91; Ta -0.06 -1.86 5.41; Ta 1.83 0.32 5.43; Si -4.75 -1.35 -3.20; Si -2.84 -2.34 -4.79; N -3.50 3.05 3.96; N 5.95 -1.18 1.09; Co 2.82 -3.39 -4.31; Co 4.68 -0.20 -4.08; N -4.45 -1.84 3.96; Ta -5.68 -0.77 2.44; Ta 0.89 3.03 5.42; Ta -2.88 -1.30 5.43; Si 0.94 -0.21 -6.32; Si 0.92 4.13 -4.89; Co 6.22 -1.56 -0.88; Ta 2.75 -2.40 5.39; N -5.39 0.86 3.96; Ta -1.94 3.58 5.39; Ta -3.83 1.41 5.43; Si -4.70 0.83 -4.89; N 0.26 -0.23 6.86; Si -2.81 -0.20 -6.29; Ta -1.94 -4.03 5.40; Ta 4.64 -0.22 5.38; Si -0.91 3.08 -6.41; Co -6.77 1.74 -1.63; Co -0.95 0.87 -7.09; N 5.90 -1.30 3.96; Si 4.75 -2.32 -4.94; Si -0.94 -3.45 -6.34; N -0.68 2.48 6.85; Ta -6.64 1.92 2.47; N -2.57 0.34 6.88; Si 6.48 -1.36 -3.26; N -1.64 -2.40 6.85; N 2.14 1.94 6.87; N 3.07 -0.77 6.82; N 1.18 -2.95 6.83; Si 2.83 3.05 -6.32; Co 0.94 -2.38 -7.15; Co 2.81 0.89 -7.06; Si -6.52 2.04 -3.73; Ta -5.70 -0.76 5.41; Si 2.86 -3.44 -6.53; Si 4.71 -0.19 -6.38; Co -2.79 -2.35 -7.09; Si -0.92 -1.27 -7.89; Si 0.94 1.96 -7.84; N -3.52 3.04 6.82; Co 0.99 4.17 -7.16; N -4.44 -1.83 6.83; Ta -0.99 0.83 8.35; Si 2.83 -1.27 -7.89; Ta -0.07 -1.86 8.27; Ta 1.84 0.27 8.35; Co -4.68 0.86 -7.15; Si -2.79 1.97 -7.94; N -5.39 0.88 6.87; Ta -6.64 1.94 5.41; Ta 0.86 2.98 8.35; Ta -2.84 -1.28 8.35; Co 4.76 -2.35 -7.21; Ta 2.72 -2.38 8.30; N 5.89 -1.31 6.80; Ta -1.94 3.54 8.25; N -8.20 1.38 3.96; Si -4.68 -1.31 -7.86; Ta -3.82 1.45 8.36; Ta 4.65 -0.19 8.23; Ta -1.98 -4.03 8.34; Si -0.93 0.89 -9.39; N 0.27 -0.31 9.72; Si 0.98 -2.39 -9.44; Si 2.86 0.84 -9.35; N 2.14 1.92 9.60; N -0.81 2.47 9.71; Si -2.74 -2.35 -9.41; N -2.58 0.38 9.75; N -1.57 -2.40 9.68; Ta -5.70 -0.76 8.34; N 1.18 -2.90 9.70; N 3.21 -0.77 9.67; Co -0.86 -1.27 -10.19; Co 0.94 1.97 -10.11; Si 0.96 4.20 -9.44; Si 6.62 -1.25 -7.95; Si -6.54 1.97 -7.98; Si -4.61 0.92 -9.43; Co 2.85 -1.29 -10.18; N -4.40 -1.86 9.57; N -3.53 3.15 9.62; N -8.22 1.40 6.86; Co -2.75 2.01 -10.27; Si 4.77 -2.34 -9.48; Ta -6.68 1.94 8.35; Si 0.09 -1.94 10.78; Si 1.00 -0.15 -10.96; N -5.40 0.88 9.61; Si -1.54 1.26 10.93; N 5.80 -1.35 9.51; Co -4.62 -1.30 -10.16; Si -2.73 -0.16 -10.94; Si 2.84 2.98 -10.60; Si -0.86 3.10 -11.02; Si 4.42 -1.87 10.50; Si 2.13 1.54 11.26; Si -0.90 -3.39 -11.06; Co 0.31 0.11 11.71; Si -3.77 -2.04 11.15; Si 2.93 -3.42 -11.07; Si 4.72 -0.20 -11.00; Si 0.50 4.50 11.22; Co -1.73 -2.95 11.62; Co 2.12 -3.06 11.56; Co 6.64 -1.23 -10.29; Co -1.43 3.37 11.75; Co 3.74 -0.03 11.74; Co -3.40 0.08 11.85; Co -6.50 1.97 -10.36; Si -0.78 -1.13 -12.42; Si -5.39 1.14 11.30; Si 1.07 2.02 -12.38; N -8.28 1.34 9.61; Si 2.80 -1.28 -12.39; Co 2.20 3.56 12.36; Si 0.25 -3.96 12.47; Si -3.46 2.34 12.49; Si -4.56 -1.24 -12.41; Si 5.86 -0.96 12.48"}, "notes_on_the_results": {"doubts": ["In a form that counts in the perfect crystal, the pushed Co atom lies 4.7 Å from the guest. So they're nearly two separate defects, which in our tests of CoSi2 gained nothing by parting further."]}, "run_times": ["relaxations with the learned potential PET-MAD, which propose the guest's sites, 4 runs (96 to 189 atoms): 114 to 1,156 s each on 16 vCPUs (AMD EPYC, Intel Xeon).", "r²SCAN relaxation, 18 runs (96 to 190 atoms): 70 to 3,218 s each on 8 vCPUs (AMD EPYC, Intel Xeon).", "r²SCAN single point, with a search for lower electronic states, in the DFT code, 3 runs (96 to 97 atoms): 429 to 477 s each on 8 vCPUs (AMD EPYC).", "PBEsol stresses of the perfect crystal, for its lattice, in the DFT code (3 atoms): 6 s on 16 vCPUs (AMD EPYC).", "PBEsol single point, with a search for lower electronic states, in the DFT code, 2 runs (96 to 97 atoms): 275 to 281 s each on 8 vCPUs (AMD EPYC).", "RPBE stresses of the perfect crystal, for its lattice, in the DFT code (3 atoms): 6 s on 16 vCPUs (AMD EPYC).", "RPBE single point, with a search for lower electronic states, in the DFT code, 2 runs (96 to 97 atoms): 225 to 264 s each on 8 vCPUs (AMD EPYC).", "r²SCAN single point, with a search for lower electronic states, in the DFT code (189 atoms): 3,521 s on 16 vCPUs (Intel Xeon).", "r²SCAN single point, with a search for lower electronic states, in the DFT code, 9 runs (190 atoms): 71 to 289 s each on one H100.", "PBEsol single point, with a search for lower electronic states, in the DFT code, 4 runs (190 atoms): 28 to 59 s each on one H100.", "PBEsol single point, with a search for lower electronic states, in the DFT code, 2 runs (189 atoms): 30 to 63 s each on one H200.", "RPBE single point, with a search for lower electronic states, in the DFT code, 4 runs (190 atoms): 33 to 100 s each on one H100.", "RPBE single point, with a search for lower electronic states, in the DFT code, 2 runs (189 atoms): 41 to 115 s each on one H200.", "r²SCAN relaxation (189 atoms): 17 s on one H200.", "r²SCAN relaxation, 10 runs (189 to 190 atoms): 18 to 24 s each on one H100.", "r²SCAN single point, with a search for lower electronic states, in the DFT code (189 atoms): 285 s on one H200."]}